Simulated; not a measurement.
{"film": "amorphous Y₂O₃", "guest": "Fe", "charge": "+2", "method": "Plane-wave PAW DFT in our DFT code, at Γ, in fixed periodic cells with one added atom of the guest. Many starts were proposed by a learned potential, and r²SCAN found every structure here, with a cutoff of 330 eV, coarse grids and a held total spin. Energies are single points at those structures, with a free spin and the program's search for lower electronic states, in r²SCAN, r²SCAN+rVV10 and PBEsol at 570 eV, and in HSE06 and DD-PBE0 at 510 eV. (The cutoffs are smooth, and the program's warnings quote their upper ends, 10% higher.) Another method may prefer another site, spin or path than r²SCAN's. DD-PBE0 is PBE0 with 1/ε∞ of exact exchange, here 0.26. A full shell with a wide gap was tested for a magnetic state only in r²SCAN. There is no spin–orbit coupling, and no thermal or zero-point term. A cell's highest filled and lowest empty Kohn–Sham levels are given where they lie at the guest, shifted for its images, which can put them outside the gap.", "cells": "The film is modelled by 6 periodic cells, with no surface, which were chosen from 12 for a low energy and a wide gap. First the learned potential PET-MAD-S 1.6 quenched them from the melt at a median rate of about 600 K/ps, with springs to keep hot anions from pairing. r²SCAN, in an earlier build of our DFT code, then aged each by keeping whichever of over 100 local disturbances lowered it, and r²SCAN+rVV10 relaxed it to zero stress. This record uses 1 of them. Cell 1 is left out, as its film partly crystallised during the searches.", "check_against_measurements": "This film and charge haven't been checked. In the method's main check, which it missed, singly charged ions' barriers in SiO₂ and As₂Se₃ were about a quarter too low. Six looser comparisons were from 56% too low to 31% too high, and four disputed or doubtful measurements were missed by factors of 2 to 9.", "known_errors": "Cells' barriers scatter by a median 21% of their mean. A missed chain leaves a barrier too high, and a missed site too low. Searched twice as hard from another seed, 11 barriers under 2.8 eV moved by a mean of 7% (37% at worst). Higher ones are usually too high: 11 moved by a mean of 12% (39% at worst), mostly downwards. The RPA, at r²SCAN's structures, differed from 113 full shells' barriers by a mean of 4%, and VASP's r²SCAN from 14 barriers by 1%. In cells four times as large, 9 barriers at charge +1 moved by a mean of 1.4%, and 3 other saddles weren't found again. Real films have rarer and deeper traps, and other defects, than a few small cells do.", "film_alone": {"atoms_in_a_cell": {"O": 63, "Y": 42}, "density_g_per_cm3": 5.19, "r²SCAN_permittivity_at_Γ_as_a_median_of_three_cells": {"static": 17.87, "optical": 3.85}, "gap_at_Γ_eV": {"r²SCAN": 4.22, "r²SCAN+rVV10": 4.15, "PBEsol": 3.64, "HSE06": 5.21, "DD-PBE0": 6.03}}, "definitions": "A cell's barrier is the highest top on the lowest chain of hops found that takes the guest from its lowest site to a site at least 10 Å away, and counts from the lowest site. The search, in r²SCAN, pulled the guest from the low sites in many directions, ran elastic bands between some of them, converged the saddles that mattered, and relaxed to both sides of each. The other methods were run only at the first site and r²SCAN's one or two highest tops, so they can miss their own highest. It's that atom's own barrier, with no field and no other defect. The charge is the whole cell's, and the barrier has no correction for its images. The film's strain energy is that of its atoms as they stand, with the guest taken away, over the untouched film. Its lasting change compares the last site with the first, each emptied and relaxed. Two of the film's atoms count as bonded up to 0.33 Å over their covalent radii's sum, unless both are Si, Ge, B or P and they share two or more N, O or C neighbours. A bond is listed as broken or made only if their distance also changes by over 0.5 Å, and a metal's contacts with metals, Si or Ge aren't listed.", "this_charge's_mean_energy_over_the_stablest_at_mid-gap_eV": {"r²SCAN": 0.0, "HSE06": 0.0}, "mean_barrier_eV": {"r²SCAN": 2.51, "r²SCAN+rVV10": 2.53, "PBEsol": 2.32, "HSE06": 2.56, "DD-PBE0": 2.58}, "methods_spread_percent_of_r²SCAN's": 10, "rates": {"about": "log₁₀ of the rate a second of such a move, from each method's mean barrier, with an assumed prefactor of 10¹³ a second, no field, and the film and the charge unchanged. An error of 0.2 eV is 1.5 powers of ten at 400 °C.", "100 °C": {"r²SCAN": -20.9, "r²SCAN+rVV10": -21.2, "PBEsol": -18.3, "HSE06": -21.6, "DD-PBE0": -21.8, "r²SCAN's_slowest_and_fastest_cells": [-20.9, -20.9]}, "400 °C": {"r²SCAN": -5.8, "r²SCAN+rVV10": -5.9, "PBEsol": -4.4, "HSE06": -6.2, "DD-PBE0": -6.3, "r²SCAN's_slowest_and_fastest_cells": [-5.8, -5.8]}}, "by_cell": {"cell 2": {"search": "6 paths that a learned potential proposed, 467 pulls and 19 bands met 192 sites and 48 converged saddles, in 22,831 force calls, of which the last 4,628 gained little or nothing.", "barrier_eV": {"r²SCAN": 2.51, "r²SCAN+rVV10": 2.53, "PBEsol": 2.32, "HSE06": 2.56, "DD-PBE0": 2.58}, "r²SCAN": {"lowest_site": {"film's_bonds_changed": {"broken": {"Y–O": 17}, "made": {"Y–O": 17}}, "neighbours_Å": "O 1.92, O 1.96, O 2.03, O 2.08", "guest's_Bader_charge_e": 1.3, "cell's_moment_μB": 4.0, "guest's_Hirshfeld_moment_μB": 3.52, "highest_filled_level": {"over_the_film's_valence_edge_eV": 1.64, "share_on_the_guest": 0.76}, "lowest_empty_level": {"over_the_film's_valence_edge_eV": 3.55, "share_on_the_guest": 0.8}, "film's_strain_energy_eV": 3.57, "atoms_within_3.6_Å_of_the_guest_xyz": "O -0.82 -0.99 1.42; O 1.54 0.95 0.75; O -0.33 -1.52 -1.30; O -0.60 1.16 -1.62; O -1.26 2.04 1.45; Y 0.82 -2.93 -0.06; Y -2.17 -0.57 -2.26; Y -1.97 2.56 -0.56; Y 2.86 -0.61 1.66; Y -2.02 0.41 2.66; Y 0.98 -1.02 -3.11; O 2.47 0.51 -2.36; Y 0.89 2.58 2.27"}, "highest_top": {"distance_from_the_lowest_site_Å": 7.9, "film's_bonds_changed_since_then": {"broken": {"Y–O": 20}, "made": {"Y–O": 18}}, "neighbours_Å": "O 1.82, O 1.93, O 2.08, O 2.27, Y 2.67, Y 2.77", "guest's_Bader_charge_e": 1.21, "cell's_moment_μB": 4.0, "guest's_Hirshfeld_moment_μB": 3.38, "highest_filled_level": {"over_the_film's_valence_edge_eV": 1.04, "share_on_the_guest": 0.76}, "lowest_empty_level": {"over_the_film's_valence_edge_eV": 2.48, "share_on_the_guest": 0.73}, "film's_strain_energy_eV": 3.78, "atoms_within_3.6_Å_of_the_guest_xyz": "O 1.49 -0.05 1.04; O -0.73 -0.40 -1.73; O -1.55 0.81 1.11; O -1.05 -1.85 0.78; Y -0.18 -0.61 2.60; Y -2.63 -0.33 -0.51; Y 0.93 1.22 -2.31; O -0.81 2.75 -1.42; O 1.91 2.64 -0.63; Y 3.10 -1.22 -0.31; O 2.61 -0.27 -2.23; Y 2.66 1.89 1.34"}, "hops": [{"top_eV": 1.18, "neighbours_at_the_top_Å": "O 1.86, O 1.88, O 2.06, O 2.42", "next_site_eV": 0.21, "neighbours_there_Å": "O 1.91, O 1.92, O 1.93, O 2.56", "guest_moves_Å": 0.3, "film's_largest_move_Å": 1.7, "lesser_sites_passed": 4}, {"top_eV": 1.89, "neighbours_at_the_top_Å": "O 1.89, O 1.95, O 2.04, O 2.09", "next_site_eV": 0.81, "neighbours_there_Å": "O 1.95, O 1.97, O 2.02, O 2.03", "guest_moves_Å": 0.9, "film's_largest_move_Å": 2.0, "lesser_sites_passed": 4}, {"top_eV": 2.51, "neighbours_at_the_top_Å": "O 1.85, O 1.92, O 2.12, O 2.43, Y 2.86", "next_site_eV": 0.38, "neighbours_there_Å": "O 1.87, O 1.89, O 1.89", "guest_moves_Å": 5.1, "film's_largest_move_Å": 0.6, "lesser_sites_passed": 2}, {"top_eV": 2.51, "neighbours_at_the_top_Å": "O 1.82, O 1.93, O 2.08, O 2.27, Y 2.67, Y 2.77", "next_site_eV": 0.54, "neighbours_there_Å": "O 1.83, O 1.89, O 1.91, Y 3.04", "guest_moves_Å": 3.8, "film's_largest_move_Å": 1.9, "lesser_sites_passed": 1}, {"top_eV": 1.6, "neighbours_at_the_top_Å": "O 1.94, O 1.95, O 1.95, O 2.02, Y 2.84", "next_site_eV": 1.15, "neighbours_there_Å": "O 1.95, O 2.08, O 2.12, O 2.19, O 2.21, Y 2.88", "guest_moves_Å": 1.3, "film's_largest_move_Å": 1.4, "lesser_sites_passed": 2}, {"top_eV": 2.31, "neighbours_at_the_top_Å": "O 1.81, O 1.85, O 2.22, O 2.34, Y 2.62", "next_site_eV": 1.91, "neighbours_there_Å": "O 1.86, O 1.89, O 1.99, O 2.01, Y 2.75", "guest_moves_Å": 2.8, "film's_largest_move_Å": 0.9}], "film's_bonds_changed_at_the_end": {"broken": {"Y–O": 21}, "made": {"Y–O": 19}}, "lasting_change_in_the_film_eV": -0.77}}}, "run_times": ["further relaxations at one charge, in r²SCAN at the searches' cutoff, in our DFT code (106 atoms): 176 s on one H100.", "a stretch of the search for hops, in r²SCAN at the searches' cutoff, in our DFT code, 4 runs (106 atoms): 905 to 2,342 s each on one H100.", "searches for saddles and their ends with a learned potential, and not DFT, 2 runs (106 atoms): 445 to 502 s each on one shared H100.", "saddles from proposed paths, in r²SCAN at the searches' cutoff, in our DFT code (106 atoms): 310 s on one H100.", "bands that could complete a lower chain, in r²SCAN at the searches' cutoff, in our DFT code, 2 runs (106 atoms): 46 to 61 s each on one H100.", "single points in r²SCAN, with the search for lower states, in our DFT code, 4 runs (105 to 106 atoms): 234 to 1,676 s each on 8 vCPUs (AMD EPYC 9755).", "single points in r²SCAN, then r²SCAN+rVV10, then PBEsol, with the search for lower states, in our DFT code, 3 runs (106 atoms): 375 to 554 s each on 8 vCPUs (AMD EPYC 9755).", "single points in HSE06, then DD-PBE0, with the search for lower states, in our DFT code, 3 runs (106 atoms): 36 to 61 s each on one H100.", "relaxations of the film with the guest taken out, in r²SCAN at the searches' cutoff, in our DFT code (105 atoms): 527 s on 4 vCPUs (AMD EPYC 9755)."]}